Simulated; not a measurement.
{"film": "amorphous InGaZnO₄", "defect": "an oxygen vacancy", "series": "Oxygen vacancies in amorphous InGaZnO₄, from site to site", "method": "Plane-wave PAW DFT in our DFT code, at the one k-point (¼, ¼, ¼) and at the film's own fixed lattice. r²SCAN found the structures, with the middle of a smooth cutoff at 330 eV in the searches and then at 540 eV. HSE06, DD-PBE0 and HISS are single points at those structures, at 510 eV. DD-PBE0 has 1/ε∞ = 0.276 of exact exchange, by the film's calculated ε∞, and HISS is a double range-separated hybrid. An even number of electrons was relaxed without spin, and then tested for a lower magnetic state in r²SCAN, but in the hybrids only at saddles with a narrow gap. \"HSE06, relaxed\" is no single point, but has each structure converged again in HSE06. At each charge DFT relaxed starting structures about the site, and for a full shell that stayed there a learned potential proposed more. The lowest form at the site was taken, which needn't be the lowest in the cell. Where hops were searched, it then settled, step by step, into any lower minimum that it reaches with its electrons kept, either over less than 0.2 eV or, if that minimum is no hop away, by a way no higher than its lowest hop. Values are for the settled form unless they say otherwise. A vacancy lies at that O site of the perfect film which is left over when all O are matched to those by the least movement, so it can move while trapped electrons stay on some of the same metals. An ionised one often settles at another site, and its main level then includes that move. Annealing, which wasn't done, would let an ionised one find lower sites and the glass close up further about it, and so raise its levels. A formation energy has the Fermi level at the conduction edge, counts O from ½O₂ and H from ½H₂ at rest, and has Kumagai and Oba's correction for a charge's images. A level (q/q′) is the Fermi level at which those charges tie. Levels are counted from the same method's conduction edge in the perfect cell, with its atoms at rest, so a negative one is in the gap and a positive one in the band. That edge is at Γ, from a 2×2×2 mesh. Electrons that spread over more than a quarter of the atoms are the band's, and give no value. Atoms' shares and charges, lengths and harmonic wavenumbers are r²SCAN's. A free energy adds the ideal gas and three modes for each atom that comes or goes, and no other change in the film's vibrations or edges. To see whether the glass itself had relaxed, each full shell's form was undone, with any missing O put back in the best of up to 25 holes. A form one hop away wasn't, and may include such a gain. It's the end of one of the lowest few hops, and others may end lower. In, Ga and Zn count as bonded to O within 2.65, 2.35 and 2.5 Å, and to H within 2.45, 2.2 and 2.25. A bond to O is broken or made if it passes that by 0.15 Å on both sides. Coordinates are in Å from the O, the vacant site, the H or the middle of two H.", "film's_making": "The film is modelled by 8 cubic, periodic and stoichiometric cells of 168 atoms, with no surface and no hydrogen of their own. A learned potential cooled each from a melt, at 10 K/ps from 1,900 to 700 K, at no pressure. r²SCAN relaxed the cells to zero pressure, though a cube keeps a shear stress of about 1 GPa, and aged them: it put a vacancy (neutral, and +2) or a proton at each O, or a hydride beside each metal atom, relaxed, undid that and relaxed again, and kept any form that was over 0.04 eV lower with no O–O or metal–metal bond. A wider search can still find lower ones. A sputtered or ALD film isn't made so, and its structure may differ.", "known_errors": "At 34 sites r²SCAN's search was repeated with twice the effort and another seed. Of their 60 forms, 49 kept their energy within 0.05 eV. Seven came out lower, by up to 0.4 eV (about 30% of r²SCAN's gap), and four higher, by up to 0.75. Forms in five compositions were relaxed again in cells eight times as large, in r²SCAN at the lower cutoff and with no new search. Some bare vacancies then gave their electrons to the band, and fell by 0.4 to 1.5 eV (30% of r²SCAN's gap or more), so the small cell can hold forms that a film wouldn't. They were all three neutral ones whose filled level lay within 0.3 eV of the conduction edge, three of 13 from there to 0.7, and seven of nine at +1 within 0.6, but none of 13 deeper forms. With electrons kept at the defect, 39 levels moved by 0.05 eV (root mean square; 4% of that gap), and 81 formation energies by 0.06, but 20 others, in which more than five atoms move over 0.5 Å, by 0.18 (15%). At the same structures, 16 r²SCAN levels differed in VASP by 0.04 eV, and 40 formation energies by 0.07 (root mean squares; 3 and 5% of the gap). From each method's conduction edge, 29 levels lay on average 0.57 eV higher in r²SCAN than in the RPA with G₀W₀'s edge, and 0.40 higher in HSE06 (19 and 14% of G₀W₀'s gap). DD-PBE0's and HISS's differed from the RPA's by 2 and 5% of it (root mean squares), though their gaps are 17% wider. Where the ionised vacancy barely stays at its site, how far it settles depends on the search. ", "lab_check": "We found no measured thermodynamic level or formation energy of this defect in an amorphous film, so those and their trends with composition are unchecked. In crystalline ZnO, each method makes the vacancy deep, with no stable +1 charge, as is observed. Its filled level's depth there was 32% (1.0 eV) less than its absorption peak's energy in HSE06, which misses our bar of 0.8 eV, and 9 to 11% less in DD-PBE0 and HISS. With no bar set, 53 neutral vacancies' filled levels in amorphous InGaZnO₄ were compared with the mean optical depths of states in two sorts of transistor, which were put down to vacancies only by comparison with DFT. On average HSE06's were 17 and 31% too shallow, DD-PBE0's 36 and 13% too deep, and HISS's within 15%. HSE06's gap of amorphous InGaZnO₄ is 21% under measured ones, and DD-PBE0's and HISS's are 8 to 9% over.", "cell": {"atoms": "In24 Ga24 Zn24 O96", "side_Å": 12.84, "film's_density_g/cm³": 5.84}, "site": "cell 5, site 159 (Ga2Zn), an O that was chosen at random, apart from its cell's others", "that_O_in_the_perfect_film": {"its_metals_(and_how_many_O_each_has)": "Ga at 1.85 Å (4 O), Ga at 1.87 Å (4 O), Zn at 1.94 Å (4 O)", "Bader_charge_e": -1.31, "electron's_potential_energy_over_the_mean_at_O_eV": -0.48, "atoms_within_3.5_Å_xyz": "O 0.00 0.00 0.00; Ga 0.53 -0.93 1.51; Ga 1.53 0.57 -0.91; Zn -1.91 0.14 -0.32; O 2.32 -1.14 -0.55; O 2.15 -0.17 2.02; O -2.52 -1.70 0.16; O -2.38 1.81 0.58; O -0.61 -0.71 2.92; O 0.20 3.05 -0.47; O 2.57 1.81 -0.02; Zn -0.73 2.83 1.22; O 0.69 -2.78 1.40; O 1.70 0.73 -2.68; In 1.30 -2.70 -1.38"}, "cell's_gap_eV": {"r²SCAN": 1.36, "HSE06": 2.48, "DD-PBE0": 3.43, "HISS": 3.39, "HSE06, relaxed": 2.52}, "calculated_static_permittivity_in_the_correction": 13.1, "charges": [{"charge": "+2", "starting_structures": "21, of which 21 went to another place or bonding", "has_settled_at_another_O_site": {"its_metals_(and_how_many_O_each_has)": "Ga at 1.93 Å (6 O), Zn at 1.94 Å (5 O), In at 2.07 Å (5 O)", "Bader_charge_e": -1.29, "electron's_potential_energy_over_the_mean_at_O_eV": 0.63}, "from_the_chosen_site_Å": 3.1, "film's_change": {"furthest_move": "O by 3.05 Å", "move_over_0.5_Å": "3 O and 1 Ga", "bonds_broken": "1 In–O, 2 Ga–O and 2 Zn–O", "bonds_made": "3 Ga–O and 1 Zn–O"}, "atoms_within_3.5_Å_xyz": "Ga 1.76 0.90 0.65; Zn -1.04 -0.26 1.86; O 0.86 -0.05 2.05; In -0.36 1.33 -2.05; O 1.72 1.27 -1.24; O 2.32 -1.19 0.33; O -2.00 0.19 -1.76; O 1.05 2.60 0.95; O -2.51 -1.21 1.04; Ga 1.41 -2.57 -0.51; O -0.17 -3.01 0.40; O -1.45 1.58 2.58; Zn -3.40 -0.19 -0.53; Ga 2.25 -1.36 2.28", "formation_energy_eV": {"r²SCAN": 3.07, "HSE06": 3.27, "DD-PBE0": 4.1, "HISS": 4.21, "HSE06, relaxed": 3.34}, "of_which_the_images'_correction_in_r²SCAN_eV": 0.4, "a_lower_form_one_hop_away": {"hop": "the vacancy moves", "barrier_in_r²SCAN_eV": 0.84, "formation_energy_eV": {"r²SCAN": 2.99, "HSE06": 3.17, "DD-PBE0": 4.0, "HISS": 4.1, "HSE06, relaxed": 3.23}}}, {"charge": "+1", "starting_structures": "2, of which 1 gave electrons to the conduction band", "trapped_electrons": {"of_the_highest_filled_level": "In with 4 O has 22% (and gains 0.34 e), In with 5 O has 18% (and gains 0.29 e)", "closest_of_those_metals": "In–In at 3.43 Å, against 3.64 in the perfect film"}, "has_settled_at_another_O_site": {"its_metals_(and_how_many_O_each_has)": "Ga at 1.91 Å (4 O), In at 2.04 Å (4 O), In at 2.07 Å (6 O)", "Bader_charge_e": -1.29, "electron's_potential_energy_over_the_mean_at_O_eV": -0.22}, "from_the_chosen_site_Å": 2.64, "film's_change": {"furthest_move": "O by 2.40 Å", "move_over_0.5_Å": "1 O and 1 Ga", "bonds_broken": "2 In–O", "bonds_made": "2 Ga–O and 1 Zn–O"}, "trapped_electrons'_Kohn–Sham_level_eV": {"r²SCAN": -1.11, "HSE06": -1.74, "DD-PBE0": -2.6, "HISS": -2.36, "HSE06, relaxed": -1.71}, "formation_energy_eV": {"r²SCAN": 3.59, "HSE06": 3.77, "DD-PBE0": 4.25, "HISS": 4.69, "HSE06, relaxed": 3.8}, "of_which_the_images'_correction_in_r²SCAN_eV": 0.13}, {"charge": "0", "starting_structures": "28, of which 6 gave electrons to the conduction band", "trapped_electrons": {"of_the_highest_filled_level": "Zn with 3 O has 14% (and gains 0.35 e), Ga with 4 O has 12% (and gains 0.46 e), Ga with 4 O has 11% (and gains 0.43 e)", "closest_of_those_metals": "Zn–Ga at 2.82 Å, against 3.23 in the perfect film"}, "film's_change": {"furthest_move": "Ga by 0.52 Å", "move_over_0.5_Å": "1 Ga", "bonds_made": "2 Ga–O"}, "atoms_within_3.5_Å_xyz": "Ga 0.53 -0.88 1.27; Zn -1.62 0.08 -0.28; Ga 1.14 0.91 -0.87; O 1.93 -1.06 -0.39; O 0.27 2.79 -0.55; O -2.27 1.74 0.58; O -0.58 -0.67 2.80; O 2.14 -0.17 2.04; O -2.44 -1.70 0.16; Zn -0.68 2.80 1.26; O 2.59 1.80 0.00; O 0.66 -2.76 1.42; O 1.65 0.78 -2.61; In 1.28 -2.72 -1.41; O -2.92 0.38 -1.82", "trapped_electrons'_Kohn–Sham_level_eV": {"r²SCAN": -1.09, "HSE06": -1.74, "DD-PBE0": -2.6, "HISS": -2.31, "HSE06, relaxed": -1.77}, "formation_energy_eV": {"r²SCAN": 4.35, "HSE06": 4.28, "DD-PBE0": 4.38, "HISS": 4.97, "HSE06, relaxed": 4.28}, "a_lower_form_one_hop_away": {"hop": "the vacancy moves", "barrier_in_r²SCAN_eV": 0.52, "formation_energy_eV": {"r²SCAN": 2.85, "HSE06": 2.67, "DD-PBE0": 2.73, "HISS": 3.17, "HSE06, relaxed": 2.67}}}], "level_(+2/0)_from_the_conduction_edge_eV": {"r²SCAN": 0.64, "HSE06": 0.51, "DD-PBE0": 0.14, "HISS": 0.38, "HSE06, relaxed": 0.47}, "that_level_with_the_lower_forms_one_hop_away_eV": {"r²SCAN": -0.07, "HSE06": -0.25, "DD-PBE0": -0.63, "HISS": -0.47, "HSE06, relaxed": -0.28}, "stable_charge_at_the_conduction_edge,_before_any_hop": {"r²SCAN": "+2", "HSE06": "+2", "DD-PBE0": "+2", "HISS": "+2", "HSE06, relaxed": "+2"}, "those_methods_agree_on_it": true, "notes": ["In r²SCAN, HSE06, DD-PBE0, HISS and relaxed HSE06, the other charge is the stable one after that hop."], "note_on_the_runs": "A run of rough relaxations has up to four, with the time of all and the steps of the longest.", "run_times": ["rough r²SCAN relaxations of a search, in our DFT code, 7 runs (167 to 168 atoms): 52 to 490 s each on 4 vCPUs (AMD EPYC).", "rough r²SCAN relaxations of a search, in our DFT code, 13 runs (167 to 168 atoms): 48 to 252 s each on 8 vCPUs (AMD EPYC).", "relaxations with a learned potential, and not DFT (167 atoms): 7 s on one shared H100.", "r²SCAN relaxation and single point, in our DFT code, 3 runs (167 atoms): 157 to 407 s each on 8 vCPUs (AMD EPYC).", "single points in HSE06, DD-PBE0, HISS, with the search for lower states, in our DFT code, 4 runs (167 to 168 atoms): 37 to 137 s each on one H200.", "HSE06 relaxation and single point, in our DFT code, 4 runs (167 to 168 atoms): 19 to 56 s each on one H200.", "the molecule O₂ in each method, in our DFT code (2 atoms): 231 s on 8 vCPUs (AMD EPYC).", "r²SCAN force constants by finite differences, in our DFT code (168 atoms): 253 s on 8 vCPUs (AMD EPYC).", "r²SCAN relaxation and single point, in our DFT code (168 atoms): 12 s on one H200.", "single points in r²SCAN, HSE06, DD-PBE0, HISS, with the search for lower states, in our DFT code (168 atoms): 130 s on one H100.", "single points in HSE06, with the search for lower states, in our DFT code (168 atoms): 35 s on one H200."]}